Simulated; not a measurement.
{"formula": "InSe3", "space_group": "P1", "property": "infrared spectrum", "method": {"name": "r²SCAN+rVV10, from the harmonic vibrations at Γ and the Born charges, with the response to a field in r²SCAN", "program": "dft", "known_error": "In our tests of r²SCAN on 200 measured infrared and Raman lines of 41 crystals, half of the frequencies were within 1.6% and nine in ten within 7%, soft ones worst, but no intensity was compared with a measurement."}, "notes": ["By symmetry, the optical modes are 21A, seen in both Raman and infrared spectra.", "Only a few kinds of bond are examined in naming a mode's motion, so it may also stretch others.", "The lines are at their harmonic, transverse frequencies. Stability away from Γ wasn't calculated. Intensities are areas, averaged over directions and for a mole of the formula as it's written. A relative one has the largest as 100. Only the main shares of the kinetic energy are given."], "caution": "The crystal's structure or ground state is in some doubt; see the notes after the results.", "structure": {"cell": {"a": 4.08, "b": 6.962, "c": 8.953, "alpha": 69.69, "beta": 78.94, "gamma": 77.81}, "sites": [["In", "1a", 0, 0, 0], ["In", "1a", 0.4384, 0.7102, 0.3878], ["Se", "1a", 0.03, 0.6368, 0.2178], ["Se", "1a", 0.0359, 0.0206, 0.7051], ["Se", "1a", 0.2864, 0.4695, 0.6763], ["Se", "1a", 0.3289, 0.1021, 0.3473], ["Se", "1a", 0.3964, 0.2156, 0.0603], ["Se", "1a", 0.8138, 0.7211, 0.724]], "relaxed_in": "r²SCAN+rVV10", "starting_structure": "a calculated one from the Alexandria database"}, "values": {"infrared_active_lines": 21, "strongest_line_cm-1": 209, "its_intensity_km_per_mol": 94.1, "total_intensity_km_per_mol": 435, "highest_polar_longitudinal_frequency_cm-1": 251, "lines": [{"frequency_cm-1": 36, "symmetry": "A", "relative_intensity": 4, "raman_active": true, "kinetic_energy": "Se 82%, In 18%"}, {"frequency_cm-1": 38, "symmetry": "A", "relative_intensity": 13, "raman_active": true, "kinetic_energy": "Se 72%, In 28%"}, {"frequency_cm-1": 46, "symmetry": "A", "relative_intensity": 0, "raman_active": true, "kinetic_energy": "In 61%, Se 39%"}, {"frequency_cm-1": 55, "symmetry": "A", "relative_intensity": 7, "raman_active": true, "kinetic_energy": "Se 92%"}, {"frequency_cm-1": 58, "symmetry": "A", "relative_intensity": 1, "raman_active": true, "kinetic_energy": "In 52%, Se 48%"}, {"frequency_cm-1": 81, "symmetry": "A", "relative_intensity": 9, "raman_active": true, "kinetic_energy": "Se 90%"}, {"frequency_cm-1": 89, "symmetry": "A", "relative_intensity": 3, "raman_active": true, "kinetic_energy": "Se 86%"}, {"frequency_cm-1": 95, "symmetry": "A", "relative_intensity": 2, "raman_active": true, "kinetic_energy": "Se 65%, In 35%"}, {"frequency_cm-1": 109, "symmetry": "A", "relative_intensity": 5, "raman_active": true, "kinetic_energy": "Se 77%, In 23%"}, {"frequency_cm-1": 119, "symmetry": "A", "relative_intensity": 31, "raman_active": true, "kinetic_energy": "Se 98%"}, {"frequency_cm-1": 157, "symmetry": "A", "relative_intensity": 40, "raman_active": true, "kinetic_energy": "Se 76%, In 24%"}, {"frequency_cm-1": 164, "symmetry": "A", "relative_intensity": 38, "raman_active": true, "kinetic_energy": "Se 88%"}, {"frequency_cm-1": 169, "symmetry": "A", "relative_intensity": 12, "raman_active": true, "kinetic_energy": "Se 92%"}, {"frequency_cm-1": 173, "symmetry": "A", "relative_intensity": 57, "raman_active": true, "kinetic_energy": "Se 67%, In 33%"}, {"frequency_cm-1": 202, "symmetry": "A", "relative_intensity": 17, "raman_active": true, "kinetic_energy": "Se 59%, In 41%"}, {"frequency_cm-1": 209, "symmetry": "A", "relative_intensity": 100, "raman_active": true, "kinetic_energy": "Se 63%, In 37%"}, {"frequency_cm-1": 219, "symmetry": "A", "relative_intensity": 58, "raman_active": true, "kinetic_energy": "Se 64%, In 36%"}, {"frequency_cm-1": 223, "symmetry": "A", "relative_intensity": 10, "raman_active": true, "kinetic_energy": "Se 85%, In 15%", "motion": "stretches Se–Se"}, {"frequency_cm-1": 228, "symmetry": "A", "relative_intensity": 15, "raman_active": true, "kinetic_energy": "Se 77%, In 23%"}, {"frequency_cm-1": 237, "symmetry": "A", "relative_intensity": 35, "raman_active": true, "kinetic_energy": "Se 87%", "motion": "stretches Se–Se"}, {"frequency_cm-1": 251, "symmetry": "A", "relative_intensity": 5, "raman_active": true, "kinetic_energy": "Se 91%", "motion": "stretches Se–Se"}]}, "ground_state": {"method": "r²SCAN+rVV10", "program": "dft", "energy_above_hull_meV_per_atom": 63, "magnetic_order": "none"}, "notes_on_the_results": {"notes": ["The Born charges, as means over directions and each element's atoms, are 2.69 for In and −0.90 for Se. A line's dipole needn't follow from the mean Born charges, since their principal values run from 1.72 to 3.51 for In and from −2.36 to 1.60 for Se.", "The remaining notes are on the crystal's structure and ground state.", "At its size, the gap in r²SCAN+rVV10 is typically 20 to 40% too narrow, by our tests, and can be under half the real one."]}, "run_times": {"this_property": ["r²SCAN+rVV10 finite-difference Γ-point phonons with their ground state (8 atoms, 112 k-points): 4.8 min on 16 vCPUs (Intel Xeon).", "r²SCAN DFPT permittivity and Born charges with their ground state (8 atoms, 112 k-points, further k-points of its own for the field's response): 7 s on one H100 GPU.", "Together these used 77 vCPU-minutes and 7 s of an H100."]}}